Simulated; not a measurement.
{"formula": "Sr3SnAs4", "space_group": "Pnma", "property": "point defect", "of": {"defect": "Se on As's site", "site": ["As", "4c", 0.1849, 0.25, 0.7879]}, "method": {"name": "r²SCAN+rVV10 supercell at one k-point, searched from several starting structures in PBEsol, corrected for its size, and set against HSE06's band edges", "program": "VASP 6.6.1, with our DFT code for the band edges and the permittivity, and pydefect 0.10.1 for the correction"}, "notes": ["Charges from +1 to −1 were calculated, in a supercell of 64 atoms whose images lie 13.1 Å apart. There, at one mean-value k-point, away from Γ, VASP relaxed 13 defect structures with PBEsol, and then, with r²SCAN+rVV10, the best at each charge that the defect held. A relaxation stops, often at its first step in the second functional, once it is predicted to gain under 4 meV more in the first or 8 meV in the second, and that gain is counted. One that runs out of steps may have up to 50 meV left. The size correction (after Kumagai and Oba) uses a static permittivity of 19 to 29 by axis. Of three sites it is on the one that is lowest at a charge of +1, by 0.11 and 0.91 eV in PBEsol. Its other charges were started only there, and on another site its levels may differ.", "Only the nearest neighbours are listed, so longer bonds may be left out."], "caution": "Some of these results are doubtful; see the notes after them.", "structure": {"cell": {"a": 8.546, "b": 10.811, "c": 9.982}, "sites": [["Sr", "4c", 0.156, 0.25, 0.0903], ["Sr", "8d", 0.0514, 0.5536, 0.3102], ["Sn", "4c", 0.265, 0.25, 0.5425], ["As", "4c", 0.0205, 0.25, 0.3897], ["As", "4c", 0.1849, 0.25, 0.7879], ["As", "8d", 0.1304, 0.5327, 0.9603]], "relaxed_in": "r²SCAN+rVV10", "starting_structure": "a calculated one from the Alexandria database"}, "values": {"host_band_gap_eV": 1.15, "stable_charges": [1, 0], "further_charges_may_be_stable": true, "transition_levels": [{"charges": "+1/0", "above_valence_band_eV": null, "below_conduction_band_eV": null}], "formation_energy_with_fermi_level_at_valence_band_top_eV": {"+1": 0.37, "0": null}, "formation_energy_with_fermi_level_in_mid_gap_eV": 0.94, "growth_for_these_energies": {"favours_the_defect": "most", "chemical_potentials_from_elements_at_0_K_eV": {"Se": -2.28, "As": -0.16}, "in_equilibrium_with": ["the phases into which the crystal would decompose, in its place", "solid Sr₃As₄ from the Materials Project", "solid SrAs₃ from the Materials Project", "solid SrSe from the Materials Project"]}, "unpaired_electrons": {"+1": 0, "0": 1}}, "ground_state": {"method": "r²SCAN+rVV10", "program": "our DFT code", "energy_above_hull_meV_per_atom": 83, "magnetic_order": "none"}, "notes_on_the_results": {"notes": ["Aligned by the mean electrostatic potential, HSE06's valence-band top lies 0.16 eV below r²SCAN+rVV10's, and its conduction-band bottom 0.10 eV above r²SCAN+rVV10's, whose gap is 0.89 eV with the supercell's settings. These values leave out spin–orbit coupling, which hardly changes the ground state's gap. Unless it is said below, a deep level stays put while those edges move, so its depth changes by that edge's shift.", "It isn't known whether the defect can turn negative.", "At a charge of +1, it has 1 Sn at 2.66 Å and 5 Sr at 3.08 to 3.14 Å, where As had 1 Sn at 2.54 Å and 5 Sr at 3.03 to 3.10 Å. At a charge of 0 the defect has the localised electron. It is shared by two As that were already bonded, and hold 27% of its orbital each. Their bond lengthens from 2.47 to 2.83 Å. The first As's bond to Sn, of 2.64 Å, shortens by 0.07 Å, and its 5 bonds to Sr, of 3.26 to 3.57 Å, change by between −0.24 and +0.21 Å.", "These energies put the crystal 83 meV per atom above its competing phases of other formulas, so it is taken as level with them, which narrows the chemical potentials' range or fixes them.", "At a charge of −1 the extra electrons spread widely from each of the search's usual starting structures that settled in PBEsol, whose conduction band lies too low. So four distorted starting structures were relaxed again at a k-point where that band lies 0.17 eV higher. The lowest structure that kept those electrons localised wasn't the best at that charge back at the usual k-point. A DX centre isn't ruled out.", "These further numbers aren't settled. A state at a charge of −1 isn't counted, since this method can't put a further, loosely held electron on the same footing as the trapped first one. If it is counted, then by r²SCAN+rVV10's own states, at +1 and −1, without the trapped one, (+1/−1) lies 0.05 eV below the conduction-band bottom. A carrier in a wide orbital is counted from its band edge there, and moves with it from r²SCAN to HSE06. The energy of so spread an electron depends on the cell. At its one k-point, the perfect crystal's lowest empty level lies 0.10 eV above the conduction-band bottom. The distortion that traps the electron costs 0.65 eV, so that its light would peak at 0.43 eV.", "At a charge of 0 the electron is loosely trapped. In our tests such ones came out up to 1.1 eV deeper than in HSE06, so that charge's energy and levels aren't settled.", "These numbers aren't settled, and are only for information. With the Fermi level at the valence-band top, the formation energy came out at 1.45 eV at a charge of 0. A localised carrier's energy is from an orbital of the distorted cell without it, and moves with its band edge from r²SCAN to HSE06. Counted from the valence-band top, the runs put the level (+1/0) at 1.08 eV.", "No growth is in equilibrium with so unstable a crystal. Its own atoms' chemical potentials are on average 0.08 eV higher than those that are used, and one element's may be many times that, which would shift the formation energies, but not the levels.", "The remaining notes are on the crystal's structure and ground state.", "At its size, the gap in r²SCAN+rVV10 is typically 20 to 40% too narrow, by our tests, and can be under half the real one."], "on_the_method": {"known_error": "Twenty donors' levels were 0.15 eV from measured ones on average, but the seven deeper than 0.1 eV were 0.4 off and the worst 1.4; formation energies were 0.5 eV off for Schottky and Frenkel pairs, nearly all in halides, and a like calculation of neutral oxygen vacancies was 0.8 eV off."}}, "run_times": {"this_property": ["Our DFT code, r²SCAN single point, 2 runs (32 atoms): 9 s (54 k-points) and 12 s (3×3×3 k-mesh) on 16 vCPUs (AMD EPYC).", "Our DFT code, r²SCAN single point with band energies, 4 runs (32 atoms, 36 k-points): from 17 s (bands at 4 k-points) to 43 s (bands at 22 k-points) on 16 vCPUs, summing to 2.0 min.", "Our DFT code, HSE06 single point with band energies (32 atoms, 8 k-points, bands at 5 k-points): 3.9 min on 32 vCPUs (AMD EPYC).", "Our DFT code, r²SCAN DFPT Γ-point phonons, permittivity and Born charges with their ground state (32 atoms, 36 k-points, 288-point k-mesh for the density and further k-points of its own for the field's response): 19 min on 32 vCPUs (Intel Xeon).", "pydefect, finite-size charge corrections, 19 runs: 1 to 4 s each on 4 vCPUs, summing to 49 s.", "Its runs, timed or not, include those on the perfect crystal, and any on an element, but not those behind its hull of competing phases."]}}